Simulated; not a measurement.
{"formula": "Cs2NaLuF6", "space_group": "Fm-3m", "property": "effective masses", "method": {"name": "r²SCAN without spin–orbit coupling or phonons, as the bare bands' conductivity masses, averaged over each edge's carriers at 300 K", "program": "The DFT code and BoltzTraP2 26.3.1", "known_error": "We have no test on bands as narrow as its holes', whose masses depend strongly on the functional, and whose real carriers often hop as small polarons, while in our tests the electrons' masses of 12 semiconductors were 8% off HSE06's."}, "notes": ["The distance to the next band is the least at one k-point, among the states within 0.1 eV of the edge.", "Spin–orbit coupling on its heavy atoms can change the masses markedly.", "r²SCAN puts lutetium's filled 4f level too high, so it may form the valence top here or mix into it, where a real crystal's doesn't.", "Values are capped at 50 mₑ. A heavier mass is only rough, and the interpolation's noise can make it far too light.", "The remaining notes are on the crystal's structure and ground state.", "r²SCAN puts Lu's filled 4f levels above fluorine's 2p band, so a fluoride's gap can be too narrow in r²SCAN. In our tests two Lu fluorides' gaps lay 1.2 to 1.3 eV under those with Y in place of Lu, against 0.2 to 0.3 in HSE06.", "The gap of a halide in r²SCAN is typically 25 to 35% too narrow, by our tests."], "values": {"electron_mass_mₑ": 0.46, "electron_density_of_states_mass_mₑ": 0.45, "effective_density_of_conduction_states_at_300_K_per_cm3": 7.7e+18, "conduction_bottom_at": "Γ", "distance_to_the_next_conduction_band_eV": 1.02, "hole_mass_mₑ": "over 50", "hole_density_of_states_mass_mₑ": 49, "effective_density_of_valence_states_at_300_K_per_cm3": 8.5e+21, "valence_top_at": "Γ", "distance_to_the_next_valence_band_eV": 0.0}, "structure": {"cell": {"a": 8.966}, "sites": [["Cs", "8c", 0.25, 0.25, 0.25], ["Na", "4a", 0, 0, 0], ["Lu", "4b", 0.5, 0.5, 0.5], ["F", "24e", 0.2615, 0, 0]], "relaxed_in": "r²SCAN", "starting_structure": "a calculated one from the Alexandria database"}, "ground_state": {"method": "r²SCAN", "program": "dft", "energy_above_hull_meV_per_atom": 0, "magnetic_order": "none"}, "notes_on_the_results": {"notes": ["Holes, whose edge lies at Γ: 51 mₑ in all directions. Their density-of-states mass, with all bands and valleys, is 48.5 mₑ. Three bands meet at the edge, to within 5 meV."]}, "run_times": {"this_property": ["r²SCAN single point with band energies, 3 runs (10 atoms, 4×4×4 k-mesh): from 7 s (bands at 20 k-points) to 7 s (bands at 24 k-points) on 4 vCPUs, summing to 21 s.", "r²SCAN single point with band energies, 2 runs (10 atoms, 4×4×4 k-mesh, bands at 320 k-points): 5 to 11 s each on 16 vCPUs (AMD EPYC).", "BoltzTraP2, band interpolation and Boltzmann transport (10 atoms, 8 bands, 63 irreducible k-points): 7 s on 4 vCPUs (Intel Xeon).", "Together these used 6.1 vCPU-minutes."]}}